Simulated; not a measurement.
{"formula": "CrNiPt3", "space_group": "Cmcm", "property": "electric field gradients and quadrupole couplings", "method": {"name": "r²SCAN", "program": "our DFT code", "known_error": "These runs use our DFT code's usual PAW data, as the ground state did."}, "notes": ["The gradients are for atoms at rest. Vzz is the tensor's principal value of largest size. A coupling is the size of eQVzz/h, for the isotope's tabulated quadrupole moment Q (Stone, IAEA, INDC(NDS)-0833, 2021). A site's number counts its element's sites in the structure's order.", "Spin–orbit coupling is left out, which can move the gradients at and beside Pt. In our tests it moved some heavy elements' by next to nothing, and Bi's in Bi₂Se₃ by over half.", "The gradients are those of the magnetic state, whose order, uneven filling of the orbitals or slight distortion can give a site a gradient or an asymmetry that the structure's symmetry forbids. Where it makes a site's atoms differ, the largest is given. An NQR line leaves out the hyperfine field of that order, which would split it.", "The remaining notes are on the crystal's structure and ground state.", "r²SCAN puts the magnetic metals Cr, Fe and Co too low in energy beside many of their compounds, so one that has been made can seem unstable, most of all where that element is among its competing phases.", "r²SCAN can give a metal moments that are too large, or that the real one lacks, and can choose the wrong order."], "caution": "Some of these results are doubtful; see the notes after them.", "values": {"sites": {"Cr": {"Vzz_1e21_V_per_m2": -0.44, "asymmetry": 0.73, "isotope": "53Cr", "quadrupole_coupling_size_MHz": 1.61, "highest_NQR_line_MHz": 0.874}, "Ni": {"Vzz_1e21_V_per_m2": -3.59, "asymmetry": 0.91, "isotope": "61Ni", "quadrupole_coupling_size_MHz": 14.0, "highest_NQR_line_MHz": 7.93}, "Pt1": {"Vzz_1e21_V_per_m2": 4.72, "asymmetry": 0.57, "Vzz_axis": "along b"}, "Pt2": {"Vzz_1e21_V_per_m2": 4.25, "asymmetry": 0.29, "Vzz_axis": "along b"}, "Pt3": {"Vzz_1e21_V_per_m2": 5.97, "asymmetry": 0.36, "Vzz_axis": "along b"}}}, "structure": {"cell": {"a": 3.858, "b": 18.879, "c": 3.844}, "sites": [["Cr", "4c", 0, 0.1521, 0.25], ["Ni", "4c", 0, 0.3486, 0.25], ["Pt", "4c", 0, 0.5553, 0.25], ["Pt", "4c", 0, 0.7501, 0.25], ["Pt", "4c", 0, 0.9429, 0.25]], "relaxed_in": "r²SCAN", "starting_structure": "a calculated one from the Alexandria database"}, "ground_state": {"method": "r²SCAN", "program": "our DFT code", "energy_above_hull_meV_per_atom": 26, "magnetic_order": "antiferromagnetic"}, "notes_on_the_results": {"notes": ["At Pt1, a coarser mesh of k-points changes the gradient by 13%.", "At Pt2, a coarser mesh of k-points changes the gradient by 5%.", "At Pt3, a coarser mesh of k-points changes the gradient by 11%.", "By Löwdin's projections in our DFT code, Pt1's d orbitals hold 8.98 electrons, and dxy + dx²−y² − (dxz + dyz)/2 − dz² is −0.05, with z along the axis of Vzz; Pt2's d orbitals hold 8.95 electrons, and dxy + dx²−y² − (dxz + dyz)/2 − dz² is −0.07, with z along the axis of Vzz; Pt3's d orbitals hold 8.99 electrons, and dxy + dx²−y² − (dxz + dyz)/2 − dz² is −0.06, with z along the axis of Vzz. These counts move charge from anions to cations, so they compare only between sites with like neighbours, and to about 0.03 electron. A positive imbalance makes Vzz more positive, but uneven p orbitals, which aren't counted, often outweigh it.", "The gradient at Pt1, Pt2 and Pt3 is what is left of large parts that cancel.", "The gradient at Ni is less sure than the known error says. In our repeats of gradients over 0.3 × 10²¹ V/m² that passed our other checks, our DFT code's and VASP's sizes differed by over a quarter at 17 of 48 sites of Ni, against 4% of the sites of most other elements.", "At Cr and Ni, a coarser mesh of k-points may change the gradient by up to a quarter, or by 0.04 × 10²¹ V/m² where it is small.", "We haven't compared a gradient at Pt1, Pt2 and Pt3 with measurement, so the known error doesn't cover it.", "Where the asymmetry is near 1, Vzz's sign and axis say little."]}, "run_times": {"this_property": ["Our DFT code, r²SCAN single point with electric field gradients (20 atoms, 676 k-points, spin-polarised): 98 s on 16 vCPUs (Intel Xeon).", "Our DFT code, r²SCAN single point with electric field gradients on a coarser k-mesh as a check, 3 runs (20 atoms, 324 k-points, spin-polarised): 1.7 to 2.4 min each on 16 vCPUs (Intel Xeon), summing to 6.1 min.", "Our DFT code, r²SCAN search for the lowest filling of the orbitals with electric field gradients on a coarser k-mesh as a check (20 atoms, 324 k-points, spin-polarised): 4.5 min on 16 vCPUs (Intel Xeon).", "Our DFT code, r²SCAN single point (20 atoms, 320 k-points, spin-polarised): 74 s on 16 vCPUs (AMD EPYC).", "Together these used 3.6 vCPU-hours."]}}